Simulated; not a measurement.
{"formula": "FeNbO4", "space_group": "Pna2_1", "property": "magnetic ground state among collinear orders", "method": {"name": "r²SCAN+U (U = 2.5 eV on Fe)", "program": "dft", "known_error": "On oxides and halides with a U in our tests, it told rightly whether a magnet has a net moment or is an antiferromagnet in 158 of 184, missed measured ordered moments by 0.3 μB on average, and gave an order to 10 of 11 that really have none. Its competing phases and elements may have used any of our builds. Put on one zero, their energies agreed within 0.13 meV per atom in nine of ten, but about one magnetic run in fifty ended in another state."}, "notes": ["The moments are spins alone, and a site's is that within a sphere whose radius is about 0.4 of its atom's shortest bond.", "A label such as O1 counts that element's sites, in the structure's order.", "In our tests on oxides, the gap in r²SCAN with a U missed measured ones by 0.5 eV on average, and was about as often too wide as too narrow."], "caution": "Some of these results are doubtful; see the notes after them.", "structure": {"cell": {"a": 5.613, "b": 9.345, "c": 5.014}, "sites": [["Fe", "4a", 0.0728, 0.1186, 0], ["Nb", "4a", 0.077, 0.6285, 0.0231], ["O", "4a", 0.1241, 0.2404, 0.3363], ["O", "4a", 0.1384, 0.0143, 0.6672], ["O", "4a", 0.134, 0.5092, 0.6765], ["O", "4a", 0.1402, 0.7398, 0.3306]], "relaxed_in": "r²SCAN+U (U = 2.5 eV on Fe)", "starting_structure": "a calculated one from the Materials Project"}, "values": {"magnetic_order": "antiferromagnetic", "kind_of_order_is_decided_in_this_method": true, "net_moment_μB_per_formula_unit": 0.0, "site_moments_μB": {"Fe": [3.91, -3.91], "O1": [0.07, -0.07], "O3": [0.05, -0.05]}, "list_of_orders": [{"order": "the ground state's order (spins opposed in all of the Fe–Fe pairs at 3.46 Å, all at 3.72 Å and none at 5.03 Å)", "energy_meV_per_magnetic_atom": -98}, {"order": "spins opposed in all of the Fe–Fe pairs at 3.46 Å, half at 3.72 Å and none at 5.03 Å", "energy_meV_per_magnetic_atom": -89}, {"order": "spins opposed in all of the Fe–Fe pairs at 3.46 Å, none at 3.72 Å and none at 5.03 Å", "energy_meV_per_magnetic_atom": -81}, {"order": "spins opposed in half of the Fe–Fe pairs at 3.46 Å, all at 3.72 Å and all at 5.03 Å", "energy_meV_per_magnetic_atom": -68}, {"order": "parallel spins", "energy_meV_per_magnetic_atom": 0}]}, "ground_state": {"method": "r²SCAN+U", "program": "dft", "energy_above_hull_meV_per_atom": 20}, "notes_on_the_results": {"notes": ["By their coarse meshes of k-points, the list's energies can be several meV off.", "The crystal lies 20 meV per atom above another structure of this formula, a measured one (COD 2002235) in space group P2/c.", "Spins are opposed in all of the Fe–Fe pairs at 3.44 Å and in all at 3.73 Å. The spins form alternating (010) layers, 2.2 to 2.5 Å apart.", "This is the lowest state found from 13 collinear starts. The list's distances and energies, per Fe, are from rougher runs with fewer k-points, on the structure relaxed from parallel spins. With the two compared states relaxed and with the full k-points, this state lies 108 meV per Fe below parallel spins. The list leaves out further states, from −58 up."]}}